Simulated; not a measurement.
{"material": "amorphous SiO₂/largely crystalline HfO₂ with an oxide layer of 50% Po and 50% Ti", "family": "dipole layers between amorphous silica and largely crystalline hafnia", "design": {"dopant": "Po", "codopant": "Ti", "share": 50}, "added_cations_1e14_per_cm2": {"Po": 3.63, "Ti": 3.63}, "method": "Learned potentials made this structure. NEP89 quenched the two films, and PET-MAD relaxed them, and then, with every mass set to 25 u, melted the middle of the stack at 5000 K, held it at 3200 K for 4.5 ps, cooled it to 1400 K in 9 ps and then to 100 K, and relaxed it. r²SCAN at 500 eV (PAW, Γ point, dipole correction) then relaxed it for up to 12 steps, towards 0.12 eV/Å. Atoms tagged 0 stayed where the potentials put them, and those tagged 2 moved as one body. The undoped stacks' and crystalline oxides' values were calculated beforehand in the DFT code, with the same PAW files. A threshold shift is the vacuum step of a blank, which is the same stack with a layer of HfO₂, less this stack's.", "check_against_measurements": "This method missed its check: for six elements, differences between mean shifts were 0.32 V off, where 0.25 was allowed and predicting no change gives 0.44. That supports a large change's direction, and not its size. The other quantities are unchecked. No measured shift was compared for Po. Measured with Ti alone, in other stacks: about +0.25 V for 1 nm of its oxide (Maeng et al., Applied Physics Letters 96, 082905, 2010).", "limits": "There is no silicon channel, gate metal or fixed charge, and the layer was put at the interface by hand. The potentials have no explicit long-range electrostatics. PET-MAD's energies favour large dipoles more than r²SCAN's do, so it probably exaggerates differences between layers. The slab's free faces can set its gap. The melt's height is fixed by an assumed volume for each oxide, which the added thickness mostly repeats.", "note": "This is one small glass. Its step scatters from glass to glass by 0.6 to 1.2 V, depending on the layer, so only the mean of many is a prediction. A state's shares are as the DFT code divides it among the atoms, and another division would give other shares.", "zero_of_the_shifts": "The blank only adds HfO₂ to HfO₂, which should shift nothing, yet its vacuum step lies 0.26 ± 0.05 V from that of the stack with no layer, for an unknown cause. So the zero of these shifts is unsure by about that much, and those from the blank were mostly more negative than the measured ones.", "threshold_shift_of_all_cells_V": {"mean": -0.823, "standard_error": 0.069, "cells": 125, "mean_from_the_stack_with_no_layer": -0.55}, "r2SCAN": {"vacuum_step_hafnia_less_silica_eV": -0.9, "slab_gap_eV": 3.04, "highest_filled_state_shares": {"Si": 0.0, "O": 0.94, "Hf": 0.03, "Po": 0.02, "Ti": 0.01}, "lowest_empty_state_shares": {"Si": 0.02, "O": 0.23, "Hf": 0.01, "Po": 0.0, "Ti": 0.74}, "threshold_shift_V": -0.573, "largest_force_left_eV_per_angstrom": 0.105, "dopants": {"Po": {"effective_coordination_number": 3.77, "oxygen_bond_angstrom": 2.091, "share_of_its_oxygens_on_Si": 0.5, "share_of_its_oxygens_on_Hf": 0.44}, "Ti": {"effective_coordination_number": 3.82, "oxygen_bond_angstrom": 1.828, "share_of_its_oxygens_on_Si": 0.25, "share_of_its_oxygens_on_Hf": 0.69}}, "Si_O_Si_bridges": 41, "oxygens_on_one_Si": 14, "O_O_bonds": 0}, "structure_from_the_learned_potentials": {"cell_angstrom": [10.5, 10.5, 29.0], "elements": "Si Si O O O O O Si O O Si O O O Si O O O Si O O Si Si O O O O Si O O O O Si O Si O Si O Si O O O O O Si O Si Si Si O O Si Si O O O O O O Si O O O O O Si O Si Si O Si O O O O Hf O Hf Hf Hf O O O O O O Hf Hf Hf O O O Hf Hf Hf O O O O O Hf O O O O Hf Hf O O Hf O Hf O O O Hf Hf O O O Hf Hf O O Hf O Hf Hf O Hf O Hf O O O O O O O O O O O O Po O Ti O Ti O Po Po O O O O O O O O Ti O O Po Ti O O O", "tags": "000111010100000011001001000110110001111011011111100000000101101100010110222122122112112112122112112122221111222212121212121111222122111111112222111111111111111111111111", "positions_angstrom": [[7.484, 8.54, 6.082], [7.099, 0.85, 6.071], [1.597, 6.34, 5.74], [5.974, 0.829, 12.362], [4.852, 4.699, 11.931], [9.957, 3.155, 10.981], [4.735, 9.194, 8.749], [5.137, 1.171, 13.733], [6.748, 2.186, 5.204], [0.698, 0.632, 10.385], [2.865, 2.581, 6.207], [6.34, 3.605, 7.315], [8.898, 7.745, 6.129], [1.711, 3.65, 5.77], [1.023, 4.974, 6.381], [5.766, 0.5, 6.97], [3.926, 8.574, 12.431], [1.797, 4.08, 13.966], [5.43, 6.338, 5.846], [4.28, 2.982, 5.567], [4.966, 2.532, 10.541], [6.027, 9.98, 8.221], [9.657, 0.68, 7.901], [8.822, 4.217, 18.201], [5.428, 6.012, 7.461], [2.886, 7.628, 7.697], [1.308, 4.886, 7.983], [5.352, 5.758, 13.1], [10.26, 5.981, 10.836], [9.919, 5.189, 6.19], [6.366, 0.37, 9.592], [1.486, 9.449, 12.556], [6.574, 5.019, 8.098], [10.076, 2.051, 8.695], [5.82, 3.424, 5.774], [1.812, 2.976, 9.985], [6.207, 1.397, 10.841], [1.412, 2.011, 12.441], [2.801, 9.397, 11.592], [6.456, 7.503, 5.416], [7.902, 4.61, 11.906], [8.335, 7.365, 10.184], [7.07, 8.876, 7.63], [3.973, 2.222, 13.268], [4.989, 4.193, 10.408], [6.3, 4.768, 9.658], [10.481, 9.73, 13.225], [8.577, 3.134, 11.828], [10.094, 9.935, 10.429], [3.097, 2.569, 7.807], [2.08, 8.963, 5.611], [1.762, 10.338, 6.441], [2.645, 7.499, 6.092], [8.332, 1.097, 7.091], [2.472, 10.2, 7.885], [7.482, 9.965, 5.27], [10.321, 6.966, 8.14], [2.688, 8.696, 10.142], [4.007, 6.961, 5.403], [9.958, 7.13, 9.75], [6.07, 2.84, 17.68], [2.395, 1.121, 5.686], [9.197, 10.17, 9.086], [3.684, 4.58, 9.486], [0.201, 0.15, 6.77], [9.241, 6.435, 7.019], [7.943, 5.784, 7.71], [0.353, 2.198, 10.094], [3.154, 8.936, 8.619], [0.218, 8.488, 10.185], [2.45, 3.839, 8.724], [5.884, 4.93, 5.118], [5.546, 4.199, 21.865], [5.548, 7.699, 21.859], [8.073, 0.705, 22.06], [2.422, 9.529, 18.065], [8.07, 7.704, 22.056], [4.289, 0.699, 23.443], [10.05, 7.853, 15.883], [9.539, 4.201, 23.455], [2.819, 7.696, 22.05], [6.504, 9.445, 20.323], [5.459, 7.79, 15.438], [0.298, 0.712, 21.861], [9.94, 4.311, 15.18], [4.462, 10.358, 14.392], [4.29, 4.197, 23.448], [8.21, 6.27, 18.376], [5.656, 4.281, 19.291], [5.579, 2.451, 23.823], [1.394, 2.576, 20.264], [0.295, 4.199, 21.872], [9.539, 7.702, 23.444], [0.524, 7.434, 19.655], [10.419, 4.169, 19.813], [3.14, 2.445, 23.877], [1.401, 0.74, 18.103], [9.384, 2.416, 19.927], [0.331, 9.454, 23.806], [0.91, 4.373, 18.016], [1.707, 9.45, 22.338], [0.297, 7.698, 21.861], [2.823, 0.702, 22.052], [3.14, 9.447, 23.864], [1.558, 5.748, 20.19], [0.325, 0.929, 19.789], [2.741, 5.374, 18.342], [5.814, 1.88, 15.036], [8.389, 5.957, 23.876], [9.542, 0.703, 23.446], [5.55, 0.709, 21.863], [1.703, 2.449, 22.351], [0.092, 0.468, 14.288], [5.578, 9.45, 23.81], [3.255, 5.166, 16.415], [6.955, 5.952, 22.348], [0.318, 2.654, 14.058], [8.07, 4.202, 22.068], [4.203, 9.078, 19.1], [3.14, 5.952, 23.874], [5.616, 7.633, 19.686], [6.958, 9.454, 22.347], [6.871, 7.739, 18.224], [4.02, 0.54, 17.433], [10.332, 0.432, 16.574], [0.803, 2.286, 16.0], [4.288, 7.696, 23.438], [1.703, 5.946, 22.35], [8.392, 9.452, 23.875], [7.984, 1.954, 18.442], [0.329, 5.954, 23.822], [6.955, 2.453, 22.353], [1.28, 9.422, 19.992], [3.842, 3.657, 18.677], [9.409, 0.373, 18.489], [2.104, 7.454, 18.324], [4.364, 6.05, 19.379], [6.851, 5.897, 20.122], [1.196, 9.251, 16.478], [6.68, 2.624, 20.102], [8.391, 2.452, 23.882], [5.579, 5.95, 23.815], [0.331, 2.449, 23.825], [2.819, 4.198, 22.066], [8.487, 6.54, 12.091], [3.868, 6.29, 13.702], [10.099, 3.614, 16.724], [6.78, 0.385, 18.194], [2.426, 5.484, 14.808], [8.274, 6.606, 16.119], [5.288, 0.428, 19.486], [3.768, 8.454, 14.476], [9.093, 9.508, 16.115], [8.98, 2.589, 13.261], [7.563, 2.245, 10.927], [6.338, 6.819, 12.387], [9.885, 7.468, 17.99], [9.479, 10.036, 11.926], [3.335, 0.409, 11.295], [1.239, 6.715, 15.216], [2.983, 2.091, 11.77], [9.518, 6.027, 19.996], [6.342, 5.339, 17.514], [4.433, 2.398, 16.595], [6.471, 6.31, 15.956], [9.98, 8.349, 13.871], [8.937, 2.1, 16.669], [6.082, 5.24, 14.48]]}, "structure_after_r2SCAN": {"cell_angstrom": [10.5, 10.5, 29.0], "elements": "Si Si O O O O O Si O O Si O O O Si O O O Si O O Si Si O O O O Si O O O O Si O Si O Si O Si O O O O O Si O Si Si Si O O Si Si O O O O O O Si O O O O O Si O Si Si O Si O O O O Hf O Hf Hf Hf O O O O O O Hf Hf Hf O O O Hf Hf Hf O O O O O Hf O O O O Hf Hf O O Hf O Hf O O O Hf Hf O O O Hf Hf O O Hf O Hf Hf O Hf O Hf O O O O O O O O O O O O Po O Ti O Ti O Po Po O O O O O O O O Ti O O Po Ti O O O", "tags": "000111010100000011001001000110110001111011011111100000000101101100010110222122122112112112122112112122221111222212121212121111222122111111112222111111111111111111111111", "positions_angstrom": [[7.484, 8.54, 6.082], [7.099, 0.85, 6.071], [1.597, 6.34, 5.74], [6.039, 0.712, 12.294], [4.948, 4.588, 11.914], [10.041, 3.046, 11.042], [4.735, 9.194, 8.749], [5.203, 1.011, 13.667], [6.748, 2.186, 5.204], [0.773, 0.551, 10.253], [2.865, 2.581, 6.207], [6.34, 3.605, 7.315], [8.898, 7.745, 6.129], [1.711, 3.65, 5.77], [1.023, 4.974, 6.381], [5.766, 0.5, 6.97], [4.02, 8.449, 12.362], [1.843, 3.972, 13.562], [5.43, 6.338, 5.846], [4.28, 2.982, 5.567], [5.03, 2.468, 10.497], [6.027, 9.98, 8.221], [9.657, 0.68, 7.901], [8.974, 4.006, 18.002], [5.428, 6.012, 7.461], [2.886, 7.628, 7.697], [1.308, 4.886, 7.983], [5.45, 5.673, 13.048], [10.309, 5.909, 10.822], [9.919, 5.189, 6.19], [6.429, 0.334, 9.564], [1.589, 9.362, 12.509], [6.574, 5.019, 8.098], [10.076, 2.051, 8.695], [5.82, 3.424, 5.774], [1.835, 2.942, 9.973], [6.267, 1.342, 10.81], [1.472, 1.748, 12.326], [2.907, 9.315, 11.561], [6.456, 7.503, 5.416], [7.986, 4.53, 11.896], [8.373, 7.31, 10.194], [7.07, 8.876, 7.63], [4.042, 2.1, 13.25], [5.03, 4.129, 10.383], [6.328, 4.746, 9.654], [10.563, 9.603, 13.114], [8.621, 3.046, 11.831], [10.152, 9.874, 10.355], [3.097, 2.569, 7.807], [2.08, 8.963, 5.611], [1.762, 10.338, 6.441], [2.645, 7.499, 6.092], [8.332, 1.097, 7.091], [2.472, 10.2, 7.885], [7.482, 9.965, 5.27], [10.321, 6.966, 8.14], [2.704, 8.631, 10.122], [4.007, 6.961, 5.403], [9.988, 7.066, 9.754], [6.199, 2.576, 17.52], [2.395, 1.121, 5.686], [9.219, 10.126, 9.05], [3.708, 4.533, 9.497], [0.201, 0.15, 6.77], [9.241, 6.435, 7.019], [7.943, 5.784, 7.71], [0.405, 2.128, 10.077], [3.154, 8.936, 8.619], [0.263, 8.422, 10.161], [2.454, 3.83, 8.729], [5.884, 4.93, 5.118], [5.723, 3.933, 21.636], [5.725, 7.434, 21.629], [8.25, 0.44, 21.83], [2.601, 9.322, 17.875], [8.248, 7.438, 21.827], [4.466, 0.433, 23.213], [10.187, 7.652, 15.711], [9.716, 3.936, 23.225], [2.996, 7.43, 21.82], [6.718, 9.17, 20.079], [5.482, 7.667, 15.369], [0.476, 0.446, 21.632], [10.151, 4.226, 15.048], [4.439, 10.237, 14.304], [4.468, 3.932, 23.219], [8.376, 6.016, 18.195], [5.814, 4.027, 19.099], [5.756, 2.186, 23.593], [1.551, 2.327, 20.033], [0.472, 3.934, 21.642], [9.716, 7.437, 23.214], [0.706, 7.187, 19.439], [10.566, 3.917, 19.625], [3.317, 2.179, 23.648], [1.566, 0.532, 17.895], [9.532, 2.175, 19.707], [0.508, 9.188, 23.576], [1.062, 4.146, 17.841], [1.885, 9.184, 22.109], [0.474, 7.432, 21.632], [3.0, 0.437, 21.823], [3.318, 9.182, 23.634], [1.737, 5.496, 19.963], [0.478, 0.688, 19.575], [2.892, 5.145, 18.126], [5.934, 1.681, 14.95], [8.567, 5.692, 23.647], [9.72, 0.438, 23.217], [5.727, 0.444, 21.634], [1.881, 2.184, 22.122], [0.158, 0.332, 14.178], [5.756, 9.185, 23.581], [3.289, 4.863, 16.17], [7.132, 5.686, 22.118], [0.406, 2.532, 13.887], [8.248, 3.937, 21.839], [4.356, 8.834, 18.936], [3.318, 5.686, 23.645], [5.752, 7.392, 19.457], [7.135, 9.188, 22.117], [6.935, 7.422, 17.909], [4.166, 0.306, 17.284], [10.53, 0.249, 16.369], [1.0, 2.148, 15.787], [4.465, 7.431, 23.208], [1.88, 5.681, 22.121], [8.569, 9.187, 23.645], [8.143, 1.695, 18.21], [0.507, 5.688, 23.593], [7.132, 2.188, 22.124], [1.452, 9.18, 19.76], [3.992, 3.418, 18.463], [9.568, 0.145, 18.269], [2.271, 7.21, 18.09], [4.53, 5.798, 19.155], [7.03, 5.659, 19.893], [1.394, 9.054, 16.261], [6.835, 2.335, 19.894], [8.569, 2.186, 23.652], [5.756, 5.685, 23.585], [0.508, 2.183, 23.596], [2.997, 3.933, 21.836], [8.525, 6.465, 12.067], [3.95, 6.17, 13.61], [10.275, 3.437, 16.559], [6.951, 0.127, 17.97], [2.497, 5.286, 14.564], [8.418, 6.43, 15.916], [5.502, 0.166, 19.294], [3.818, 8.303, 14.395], [9.282, 9.307, 15.955], [9.003, 2.466, 13.257], [7.624, 2.185, 10.893], [6.413, 6.752, 12.332], [10.038, 7.233, 17.797], [9.557, 9.995, 11.853], [3.46, 0.322, 11.245], [1.421, 6.613, 14.974], [3.062, 1.996, 11.744], [9.696, 5.791, 19.8], [6.517, 5.047, 17.318], [4.555, 2.163, 16.465], [6.592, 6.214, 15.9], [10.058, 8.185, 13.686], [9.131, 1.902, 16.459], [6.185, 5.155, 14.409]]}, "run_times": ["melt and quench of 2 cells with the learned potential PET-MAD, 64 runs (168 atoms): 2,137 to 4,847 s each on 4 vCPUs (AMD EPYC, Intel Xeon).", "r²SCAN relaxation, 127 runs (168 atoms): 443 to 2,405 s each on 16 vCPUs (AMD EPYC, Intel Xeon).", "HSE06 single point, 4 runs (168 atoms): 873 to 1,854 s each on 16 vCPUs (AMD EPYC, Intel Xeon)."]}